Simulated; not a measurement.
{"formula": "NaTlTiCl6", "space_group": "P312", "property": "Bader charges", "method": {"name": "r²SCAN+rVV10, with Bader's analysis of the density", "program": "our DFT code", "known_error": "In our tests on over 100 crystals, our DFT code's and VASP's mean charges of an element differed by 0.01 e in the median, and by about 0.3 e at most, in perchlorates, where our DFT code's match a calculation with all the electrons."}, "notes": ["A Bader charge is not an oxidation state: in a salt it's usually smaller, and in an alloy it also counts how the atoms share the space.", "Our own script averages the atoms' charges, and gives any maximum of the density on a bond between two like atoms of a non-metal or metalloid to those atoms.", "The values leave out spin–orbit coupling.", "The remaining notes are on the crystal's structure and ground state.", "The gap of a halide in r²SCAN+rVV10 is typically 25 to 35% too narrow, by our tests."], "structure": {"cell": {"a": 6.79, "c": 6.325}, "sites": [["Na", "1a", 0, 0, 0], ["Tl", "1d", "1/3", "2/3", 0.5], ["Ti", "1e", "2/3", "1/3", 0], ["Cl", "6l", 0.3761, 0.0624, 0.7827]], "relaxed_in": "r²SCAN+rVV10", "starting_structure": "a calculated one from the Alexandria database"}, "values": {"mean_charges_e": {"Na": 0.88, "Tl": 0.81, "Ti": 2.12, "Cl": -0.63}, "mean_basin_volumes_Å3": {"Na": 9.0, "Tl": 32.0, "Ti": 8.3, "Cl": 32.6}}, "ground_state": {"method": "r²SCAN+rVV10", "program": "our DFT code", "energy_above_hull_meV_per_atom": 56, "magnetic_order": "none"}, "notes_on_the_results": {"notes": ["The basins leave out 3% of the cell, where the density is under 0.001 electrons per bohr³."]}, "run_times": {"this_property": ["Our DFT code, r²SCAN+rVV10 single point with Bader charges (9 atoms, 150 k-points): 29 s on 4 vCPUs (Intel Xeon)."]}}